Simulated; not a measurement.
{"material": "amorphous Nb₃₅Ta₇Te₅₈ oxide", "nominal_atomic_percent": {"Nb": 10.9, "O": 68.85, "Ta": 2.18, "Te": 18.07}, "how_its_cells_were_made": "The learned potential PET-MAD-S 1.6 cooled 6 melts of about 100 atoms (starting temperature 3000 to 3700 K) at 66 to 82 K/ps, with its pressure corrected to DFT's, to 45% of their starting temperature, and then to 300 K in a few ps. VASP, in r²SCAN+rVV10 without spin, then relaxed each glass's atoms and volume at 0 K. Springs kept the hot anions from pairing. So fast a quench leaves more disorder than a real glass has, and the composition may really crystallise or unmix.", "cell": "Number 5 of 6. One cell's values scatter about the glass's.", "atoms_in_the_cell": {"Nb": 12, "O": 71, "Ta": 2, "Te": 18}, "structure": {"method": "A learned potential's quench, last relaxed in r²SCAN+rVV10 by our DFT code.", "cubic_cell_side_angstrom": 11.423, "positions_angstrom": {"Nb": [[10.44, 3.61, 0.64], [0.58, 0.76, 0.81], [4.28, 1.35, 4.87], [0.65, 8.94, 2.58], [9.19, 5.63, 9.17], [7.94, 7.53, 7.0], [8.81, 2.7, 3.72], [0.64, 2.69, 3.96], [8.56, 0.45, 10.73], [1.51, 5.16, 9.83], [11.1, 10.69, 8.8], [2.32, 10.92, 6.62]], "O": [[0.82, 2.89, 5.81], [0.23, 11.02, 2.13], [1.2, 4.52, 3.59], [7.45, 5.9, 8.52], [6.02, 7.81, 7.13], [9.51, 9.95, 10.49], [9.03, 2.98, 1.85], [8.07, 8.83, 8.52], [3.2, 1.69, 6.49], [10.49, 1.68, 11.35], [0.86, 11.41, 5.33], [6.83, 6.98, 1.47], [7.56, 2.02, 10.63], [9.58, 6.82, 7.6], [7.05, 10.83, 10.43], [11.18, 5.35, 8.94], [6.08, 3.94, 9.93], [4.12, 10.34, 7.43], [9.34, 4.37, 10.75], [2.29, 9.21, 1.17], [9.24, 7.11, 10.36], [4.09, 5.73, 6.14], [5.55, 6.06, 3.97], [2.59, 1.01, 0.91], [1.72, 6.91, 5.36], [1.33, 3.49, 8.49], [0.63, 10.97, 10.72], [9.7, 0.56, 9.11], [8.1, 9.43, 2.21], [10.59, 10.12, 7.04], [4.33, 3.38, 4.98], [10.26, 3.93, 4.08], [5.54, 6.56, 10.63], [3.49, 11.11, 4.96], [2.91, 9.47, 10.03], [4.69, 3.68, 7.82], [4.68, 8.35, 2.84], [9.22, 7.06, 2.8], [0.42, 2.47, 1.86], [0.86, 7.1, 2.67], [7.92, 0.98, 3.53], [8.33, 0.22, 6.41], [2.38, 1.93, 3.58], [3.42, 4.84, 10.0], [10.99, 9.18, 4.2], [1.55, 6.9, 10.72], [2.24, 9.32, 3.56], [10.72, 5.11, 1.77], [5.05, 2.13, 0.43], [8.66, 0.23, 1.19], [5.4, 9.04, 9.28], [2.04, 6.26, 8.07], [7.79, 6.19, 5.54], [9.39, 3.88, 7.98], [5.12, 4.68, 1.18], [8.18, 2.9, 5.67], [0.02, 5.26, 6.36], [5.91, 0.98, 5.68], [11.37, 8.73, 0.78], [4.77, 1.52, 2.93], [4.17, 8.37, 5.56], [10.46, 1.56, 4.03], [1.85, 9.23, 6.81], [10.35, 1.88, 6.97], [4.92, 9.6, 0.55], [1.2, 0.13, 8.13], [6.54, 10.32, 4.14], [8.19, 8.99, 5.81], [7.36, 4.1, 3.6], [0.76, 4.1, 11.14], [0.23, 8.88, 9.24]], "Ta": [[11.29, 3.65, 7.37], [1.27, 8.77, 10.84]], "Te": [[4.29, 8.43, 7.61], [8.09, 8.7, 10.38], [3.72, 9.85, 2.37], [0.72, 7.0, 6.96], [3.29, 3.79, 6.55], [6.51, 3.34, 0.28], [4.6, 10.4, 10.29], [6.47, 4.85, 5.1], [8.5, 2.08, 7.32], [3.5, 2.42, 1.82], [10.52, 10.78, 5.2], [11.1, 5.75, 3.53], [7.17, 11.13, 2.35], [5.06, 5.3, 9.09], [6.78, 10.6, 6.01], [5.01, 6.55, 1.02], [3.61, 6.84, 4.63], [7.58, 7.76, 3.13]]}}, "density": {"method": "The volume that VASP's r²SCAN+rVV10 gave after the learned potential's quench.", "known_error": "It was 4% from the measured density (root mean square) in 45 oxide glasses and dense films.", "g_per_cm3": 5.47}, "thermal_conductivity": {"method": "Calculated by the harmonic theory of Allen and Feldman, in r²SCAN+rVV10 without spin, by our plane-wave PAW DFT code. That relaxed the cell's atoms again at its volume, to 0.003 eV/Å, and found its force constants by perturbation theory, at 500 eV and Γ. They were interpolated to 4×4×4 wavevectors, with the long-ranged forces of the Born charges. A mode's diffusivity sums its couplings to the others by the heat flux, and we gave that sum's delta function a Gaussian's standard deviation of 1 meV, which is four spacings of the lower half of the modes. The modes have Bose–Einstein statistics, and the structure is frozen at every temperature. Anharmonicity, the long free paths of sound waves, any electrons' heat and a film's interfaces are left out.", "known_error": "It usually reads low, and it failed its check on films. For about 55 bulk oxide glasses at room temperature, it gave a median 0.8 of the measured value, and 0.65 to 1.1 for eight in ten. About a quarter of those were measured as diffusivities, which we multiplied by our own heat capacities. For 19 oxide and nitride films the median was 0.8 too, but that range was 0.5 to 1.6, and it predicted the changes between one laboratory's films no better than assuming none. In–Zn and In–Ga–Zn oxides read 0.45 to 0.75, and no oxide of Hf or Zr could be checked. Other temperatures are nearly unchecked, and the cold values can be much lower still, as Si₃N₄'s was at 100 K.", "at_300_k_w_per_m_k": 0.609, "along_x_y_and_z_at_300_k_w_per_m_k": [0.58, 0.636, 0.609], "by_temperature_w_per_m_k": {"100 K": 0.319, "150 K": 0.43, "200 K": 0.509, "250 K": 0.567, "300 K": 0.609, "400 K": 0.662, "500 K": 0.693, "600 K": 0.711}}, "dielectric_response": {"method": "Perturbation theory in r²SCAN+rVV10 by our DFT code, on a shifted 2×2×2 mesh, with the ions' part from the harmonic modes at Γ. One soft mode can dominate that part in a cell.", "known_error": "These weren't themselves checked against measurements. In 356 oxide cells both constants were a median 2% above those of a method in VASP, whose static constant erred by about 25% against measured oxides. That one was 1.6 to 1.8 times too high for five of nine films with much La or Zr, and only 0.4 to 0.6 of the four highest measured constants, those of Nb₂O₅, SrTa₂O₆, LaLuO₃ and a bismuth borate.", "electronic_dielectric_constant": 4.83, "static_dielectric_constant": 27.8, "mean_born_charges_e": {"Nb": 6.59, "O": -2.46, "Ta": 5.82, "Te": 4.67}}, "run_times": ["r²SCAN+rVV10 relaxation, perturbation theory with a field and Allen–Feldman sums in our DFT code (103 atoms): 723 s on 16 vCPUs (AMD EPYC)."]}